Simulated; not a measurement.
{"formula": "BaMg5Sb4", "space_group": "P-3m1", "property": "Seebeck coefficient against doping and temperature", "of": {"carriers": "electrons"}, "method": {"name": "Boltzmann equation at a constant relaxation time, on r²SCAN's bands with spin–orbit coupling and without rVV10", "program": "The DFT code and BoltzTraP2 26.3.1", "known_error": "In our tests on 18 doped crystals with gaps under 1 eV in r²SCAN, it missed 76 measured coefficients by 24 μV/K in the median, and nine in ten by under 100. Our checks add no k-points between the lines that a note describes, so a value can occasionally be off by several times what they show, above all where many bands cross near an edge, as in a supercell."}, "notes": ["Each mass is that of one parabolic band with as many electrons and the same conductivity or Seebeck coefficient. Those are of the electrons alone, and count the undoped crystal's own among them.", "The values without an axis are for grains of all orientations side by side.", "While one sign of carrier conducts, the coefficient depends on how the relaxation time changes with energy, and not on its length. The second set of values has scattering in proportion to the density of states, which in doped crystals missed measurements by more, nearly always falling short, and sometimes had the wrong sign.", "The highest power factor is sought among the dopings of 10¹⁷ to 10²¹ per cm³ that give the coefficient the carriers' own sign, and leave the Fermi level within 0.5 eV of the gap.", "Doping only moves the Fermi level in the static crystal's bands, which is crude at 10²¹ per cm³. Phonon drag and polarons are left out, and whether the crystal can be so doped or so heated isn't calculated.", "The remaining notes are on the crystal's structure and ground state.", "Without spin–orbit coupling, a narrow gap in r²SCAN+rVV10 of a compound of Sb, Te, Hg or Tl can be too wide as well as too narrow.", "With spin–orbit coupling a gap in r²SCAN+rVV10 is usually too narrow, so it needn't be nearer the real one than the gap without."], "caution": "Some of these results are doubtful; see the notes after them.", "values": {"net_doping_per_cm3": [1e+18, 1e+19, 1e+20, 1e+21], "seebeck_coefficient_microvolt_per_K": {"300 K": [-483, -288, -118, -29], "600 K": [-559, -377, -190, -56], "900 K": [-272, -408, -237, -81]}, "seebeck_coefficient_with_scattering_by_density_of_states_microvolt_per_K": {"300 K": [-434, -241, -83, -14], "600 K": [-484, -328, -146, -29], "900 K": [-69, -338, -190, -45]}, "seebeck_coefficient_by_axis_microvolt_per_K": {"a": {"300 K": [-484, -289, -118, -29], "600 K": [-568, -379, -191, -57], "900 K": [-377, -419, -239, -83]}, "c": {"300 K": [-481, -286, -116, -29], "600 K": [-512, -370, -181, -52], "900 K": [40, -354, -224, -69]}}, "conductivity_over_relaxation_time_1e18_per_ohm_m_s": {"300 K": [0.087, 0.86, 8.4, 70], "600 K": [0.084, 0.82, 8.0, 69], "900 K": [0.25, 0.82, 7.7, 67]}, "conductivity_over_relaxation_time_by_axis_1e18_per_ohm_m_s": {"a": {"300 K": [0.11, 1.1, 11, 91], "600 K": [0.11, 1.0, 10, 90], "900 K": [0.28, 1.0, 9.8, 88]}, "c": {"300 K": [0.043, 0.42, 4.0, 28], "600 K": [0.041, 0.39, 3.7, 27], "900 K": [0.19, 0.39, 3.4, 26]}}, "undoped_seebeck_coefficient_microvolt_per_K": {"300 K": -80, "600 K": -152, "900 K": -164}, "undoped_seebeck_coefficient_with_scattering_by_density_of_states_microvolt_per_K": {"300 K": 597, "600 K": 183, "900 K": 37}, "undoped_seebeck_coefficient_by_axis_microvolt_per_K": {"a": {"300 K": -613, "600 K": -388, "900 K": -299}, "c": {"300 K": 660, "600 K": 284, "900 K": 155}}, "undoped_conductivity_over_relaxation_time_1e18_per_ohm_m_s": {"300 K": 1.9e-05, "600 K": 0.017, "900 K": 0.22}, "undoped_conductivity_over_relaxation_time_by_axis_1e18_per_ohm_m_s": {"a": {"300 K": 1.7e-05, "600 K": 0.017, "900 K": 0.23}, "c": {"300 K": 2.4e-05, "600 K": 0.018, "900 K": 0.2}}, "undoped_carriers_of_each_sign_per_cm3": {"300 K": 110000000000000.0, "600 K": 1.2e+17, "900 K": 1.8e+18}, "fermi_level_above_the_conduction_band_bottom_eV": {"300 K": [-0.08, -0.02, 0.08, 0.36], "600 K": [-0.22, -0.09, 0.05, 0.35], "900 K": [-0.31, -0.19, 0.0, 0.34]}, "conductivity_mass_in_electron_masses": {"300 K": [0.33, 0.33, 0.34, 0.4], "600 K": [0.34, 0.34, 0.35, 0.41], "900 K": [0.36, 0.36, 0.37, 0.42]}, "seebeck_mass_in_electron_masses": {"300 K": [0.92, 0.93, 0.95, 0.96], "600 K": [0.94, 0.94, 0.94, 0.96], "900 K": [0.94, 0.94, 0.94, 0.94]}, "highest_power_factor_over_relaxation_time_1e10_W_per_m_K2_s": {"300 K": 12, "600 K": 31, "900 K": 53}, "doping_at_that_power_factor_per_cm3": {"300 K": 8e+19, "600 K": 2e+20, "900 K": 3e+20}, "seebeck_coefficient_at_that_power_factor_microvolt_per_K": {"300 K": -132, "600 K": -143, "900 K": -145}, "gap_of_these_bands_eV": 0.59}, "structure": {"cell": {"a": 4.663, "c": 15.392}, "sites": [["Ba", "1a", 0, 0, 0], ["Mg", "1b", 0, 0, 0.5], ["Mg", "2d", "1/3", "2/3", 0.2043], ["Mg", "2d", "1/3", "2/3", 0.6674], ["Sb", "2d", "1/3", "2/3", 0.3939], ["Sb", "2d", "1/3", "2/3", 0.8554]], "relaxed_in": "r²SCAN+rVV10", "starting_structure": "a calculated one, made by putting other elements into a structure from the Materials Project or the Crystallography Open Database and relaxing it with the learned potential PET-OMat"}, "ground_state": {"method": "r²SCAN+rVV10", "program": "dft", "energy_above_hull_meV_per_atom": 12, "magnetic_order": "none"}, "notes_on_the_results": {"notes": ["The undoped crystal's own electrons and holes change the coefficient by 10 μV/K or more up to 10¹⁸ per cm³ at 600 K and up to 10¹⁹ at 900 K, and the second set's often at heavier doping and lower temperature too. Those values hang on the gap, and on giving electrons and holes the same relaxation time. r²SCAN usually makes a gap too narrow. HSE06 gives these bands a gap of 0.65 eV.", "The bands have a gap of 0.59 eV, against a gap of 0.74 eV without spin–orbit coupling.", "The sums count the calculated bands' states within 1.2 eV of the band edges, with BoltzTraP2's limit on the Fermi function's argument (fd._FD_XMAX) set to 60. For the second set, our script finds the mean squared velocity at each energy in bins of 0.005 meV, on up to eight randomly shifted k-meshes.", "BoltzTraP2 interpolated the bands from 282 k-points that symmetry leaves distinct, and misses further points near the edges by about 1 meV. The crystal's lattice planes lie up to 15.4 Å apart, so each k-point near a band edge was put on a line of 12 across the zone, at right angles to those planes. As a check, the sums were repeated with lines of half as many, and with a Fourier series that is smoother from one line to the next, each time with other random shifts. That changes the given tables of Seebeck coefficients and conductivities by 3% or less, with a coefficient's size taken as at least 86 μV/K and at most 500.", "The undoped values hang on the gap, and the coefficient above all on the assumption that electrons and holes have the same relaxation time. At 300, 600 and 900 K the two sets disagree even in its sign, so the bands alone don't settle it. At 300 K they hold only for a perfect crystal, since a real one's defects can outnumber so few carriers."]}, "run_times": {"this_property": ["r²SCAN single point, 2 runs (10 atoms): 4 s (36 k-points) and 7 s (192 k-points) on 4 vCPUs (AMD EPYC).", "r²SCAN single point with band energies (10 atoms, 98 k-points, bands at 69 k-points): 10 s on 16 vCPUs (Intel Xeon).", "r²SCAN single point with band energies, 2 runs (10 atoms, 98 k-points): 8 s (bands at 15 k-points) and 10 s (bands at 26 k-points) on 4 vCPUs (AMD EPYC).", "r²SCAN+SOC single point with band energies, 3 runs (10 atoms, 98 k-points): from 16 s (bands at 25 k-points) to 34 s (bands at 78 k-points) on 16 vCPUs, summing to 71 s.", "r²SCAN+SOC single point with band energies (10 atoms, 98 k-points, bands at 136 k-points): 41 s on 16 vCPUs (Intel Xeon).", "BoltzTraP2, band interpolation and Boltzmann transport, 3 runs (10 atoms, 11 bands): from 10 s (282 irreducible k-points) to 24 s (216 irreducible k-points) on 4 vCPUs (AMD EPYC), summing to 53 s.", "Together these used 38 vCPU-minutes."]}}